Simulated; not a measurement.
{"formula": "GaSb", "space_group": "P4_2/mnm", "property": "Mössbauer parameters", "of": {"nucleus": "121Sb"}, "method": {"name": "r²SCAN+rVV10", "program": "dft", "known_error": "In our tests its isomer shifts missed 16 measured ones by 0.5 mm/s on average, and its quadrupole couplings missed 83 measured ones of various elements, three of them Sb's, by 10% in the median."}, "notes": ["The parameters are for atoms at rest. Velocities are for the γ ray of 37.13 keV. The coupling is eQVzz, for the ground level's tabulated quadrupole moment Q of −543 mb (Stone, IAEA, INDC(NDS)-0833, 2021).", "The isomer shift is against InSb, from the density at the nucleus by a straight line that is fitted to the measured shifts of 16 sites. In our tests that line put InSb itself at +0.47 mm/s, and not at zero. How well it ranks similar crystals hasn't been tested.", "Spin–orbit coupling is left out, which can move the gradients at and beside Sb. In our tests it moved some heavy elements' by next to nothing, and Bi's in Bi₂Se₃ by over half.", "The remaining notes are on the crystal's structure and ground state.", "With spin–orbit coupling a gap in r²SCAN+rVV10 is usually too narrow, so it needn't be nearer the real one than the gap without."], "caution": "The crystal's structure or ground state is in some doubt; see the notes after the results.", "structure": {"cell": {"a": 7.459, "c": 4.32}, "sites": [["Ga", "4f", 0.1751, 0.1751, 0], ["Sb", "4g", 0.1829, 0.8171, 0]], "relaxed_in": "r²SCAN+rVV10", "starting_structure": "a calculated one from the Alexandria database"}, "values": {"sites": {"Sb": {"isomer_shift_mm_per_s": 0.63, "quadrupole_coupling_mm_per_s": -0.65, "Vzz_1e21_V_per_m2": 1.49, "asymmetry": 0.05, "Vzz_axis": "at right angles to c"}}}, "ground_state": {"method": "r²SCAN+rVV10", "program": "dft", "energy_above_hull_meV_per_atom": 92, "magnetic_order": "none"}, "notes_on_the_results": {"notes": ["By Löwdin's projections, Sb's valence shell holds 1.42 s and 3.36 p electrons, of which the p orbital along the axis of Vzz holds 1.14 electrons, and the two across it 1.11 each on average. These counts move charge from anions to cations, so they compare only between sites with like neighbours, and to about 0.03 electron. In our tests an imbalance of under 0.2 electron followed the gradient poorly. In a few test crystals an s electron was worth about −19 mm/s of shift, and a p electron +1.", "The remaining notes are on the crystal's structure and ground state.", "The crystal lies 92 meV per atom above another structure of this formula, one from the Materials Project in space group F-43m.", "In r²SCAN+rVV10, a gap as narrow as this crystal's is often half the real one, or less."]}, "run_times": {"this_property": ["r²SCAN+rVV10 single point with electric field gradients (8 atoms, 160 k-points): 11 s on 4 vCPUs (AMD EPYC).", "r²SCAN+rVV10 single point (8 atoms, 160 k-points): 18 s on 4 vCPUs (AMD EPYC).", "Together these used 1.9 vCPU-minutes."]}}